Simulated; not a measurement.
{"formula": "In2BP3O12", "space_group": "P6_3/m", "property": "Seebeck coefficient against doping and temperature", "of": {"carriers": "electrons"}, "method": {"name": "Boltzmann equation at a constant relaxation time, on HSE06's bands with spin–orbit coupling, as our own script fitted them to its levels and r²SCAN's", "program": "The DFT code and BoltzTraP2 26.3.1", "known_error": "In our only tests with gaps over 1 eV in r²SCAN, on three oxides and TiCoSb, whose gaps reach 2.2 eV, it fell short of all 14 measured coefficients, typically by a third."}, "notes": ["BoltzTraP2 interpolated the bands from 33 k-points that symmetry leaves distinct, and misses further points near the edges by about 3 meV.", "Each mass is that of one parabolic band with as many electrons and the same conductivity or Seebeck coefficient.", "The values without an axis are for grains of all orientations side by side.", "While one sign of carrier conducts, the coefficient depends on how the relaxation time changes with energy, and not on its length. The second set of values has scattering in proportion to the density of states, which in doped crystals missed measurements by more, nearly always falling short, and sometimes had the wrong sign.", "The highest power factor is sought among the dopings of 10¹⁷ to 10²¹ per cm³ that give the coefficient the carriers' own sign, and leave the Fermi level within 0.5 eV of the gap.", "Doping only moves the Fermi level in the static crystal's bands, which is crude at 10²¹ per cm³. Phonon drag and polarons are left out, and whether the crystal can be so doped or so heated isn't calculated.", "The remaining notes are on the crystal's structure and ground state.", "The gap in r²SCAN is typically 20 to 30% too narrow, by our tests."], "caution": "Some of these results are doubtful; see the notes after them.", "values": {"net_doping_per_cm3": [1e+18, 1e+19, 1e+20, 1e+21], "seebeck_coefficient_microvolt_per_K": {"300 K": [-419, -227, -76, null], "600 K": [-509, -313, -136, null], "900 K": [-563, -366, -180, null]}, "seebeck_coefficient_with_scattering_by_density_of_states_microvolt_per_K": {"300 K": [-368, -182, -48, null], "600 K": [-459, -264, -95, null], "900 K": [-510, -314, -132, null]}, "seebeck_coefficient_by_axis_microvolt_per_K": {"a": {"300 K": [-418, -226, -76, null], "600 K": [-508, -312, -135, null], "900 K": [-561, -364, -178, null]}, "c": {"300 K": [-420, -228, -76, null], "600 K": [-510, -315, -138, null], "900 K": [-566, -369, -184, null]}}, "conductivity_over_relaxation_time_1e18_per_ohm_m_s": {"300 K": [0.049, 0.49, 4.7, null], "600 K": [0.048, 0.47, 4.6, null], "900 K": [0.046, 0.45, 4.4, null]}, "conductivity_over_relaxation_time_by_axis_1e18_per_ohm_m_s": {"a": {"300 K": [0.046, 0.45, 4.3, null], "600 K": [0.044, 0.43, 4.2, null], "900 K": [0.042, 0.41, 4.0, null]}, "c": {"300 K": [0.057, 0.57, 5.5, null], "600 K": [0.056, 0.55, 5.4, null], "900 K": [0.054, 0.54, 5.2, null]}}, "fermi_level_above_the_conduction_band_bottom_eV": {"300 K": [-0.06, 0.01, 0.13, null], "600 K": [-0.18, -0.05, 0.12, null], "900 K": [-0.31, -0.13, 0.08, null]}, "conductivity_mass_in_electron_masses": {"300 K": [0.57, 0.57, 0.6, null], "600 K": [0.59, 0.59, 0.62, null], "900 K": [0.62, 0.62, 0.64, null]}, "seebeck_mass_in_electron_masses": {"300 K": [0.56, 0.56, 0.57, null], "600 K": [0.57, 0.57, 0.57, null], "900 K": [0.57, 0.57, 0.58, null]}, "highest_power_factor_over_relaxation_time_1e10_W_per_m_K2_s": {"300 K": 3.1, "600 K": 8.4, "900 K": 15}, "doping_at_that_power_factor_per_cm3": {"300 K": 4e+19, "600 K": 1e+20, "900 K": 2e+20}, "seebeck_coefficient_at_that_power_factor_microvolt_per_K": {"300 K": -132, "600 K": -136, "900 K": -140}, "gap_of_these_bands_eV": 6.05}, "structure": {"cell": {"a": 8.205, "c": 7.8}, "sites": [["In", "4f", "1/3", "2/3", 0.0447], ["B", "2a", 0, 0, 0.25], ["P", "6h", 0.3501, 0.0417, 0.25], ["O", "6h", 0.0612, 0.1878, 0.25], ["O", "6h", 0.1244, 0.5131, 0.25], ["O", "12i", 0.1542, 0.735, 0.5866]], "relaxed_in": "r²SCAN", "starting_structure": "a measured one from the Crystallography Open Database"}, "ground_state": {"method": "r²SCAN", "program": "dft", "energy_above_hull_meV_per_atom": 11, "magnetic_order": "none"}, "notes_on_the_results": {"notes": ["The bands are r²SCAN's, corrected by a fit to HSE06's own levels at 34 k-points. Near the edges the fit misses a point that is left out of it by about 1 meV, on average.", "The bands have a gap of 6.05 eV, against a gap of 4.86 eV in r²SCAN with spin–orbit coupling.", "Within 0.3 eV of their bottom, the conduction bands have minima at Γ (one valley).", "A null Seebeck coefficient at one doping is where the Fermi level would lie over 0.5 eV beyond the gap, which wasn't calculated."]}, "run_times": {"this_property": ["r²SCAN+SOC single point with band energies, 4 runs (36 atoms, 3×3×3 k-mesh): from 14 s (bands at 3 k-points) to 59 s (bands at 35 k-points) on 16 vCPUs (AMD EPYC), summing to 2.0 min.", "Gaussian-process model of a hybrid's correction to the bands, 3 runs: 1 to 2 s each on 4 vCPUs (AMD EPYC), summing to 5 s.", "HSE06+SOC single point with band energies, 5 runs (36 atoms, 12 k-points, bands at 6 k-points, light settings): 2.4 to 2.7 min each on 32 vCPUs (AMD EPYC), summing to 13 min.", "BoltzTraP2, band interpolation and Boltzmann transport (36 atoms, 20 bands, 33 irreducible k-points): 6 s on 4 vCPUs (AMD EPYC).", "BoltzTraP2, band interpolation and search for valleys (36 atoms, 20 bands, 33 irreducible k-points): 2 s on 4 vCPUs (AMD EPYC).", "Together these used 7.3 vCPU-hours."]}}